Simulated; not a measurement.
{"formula": "ScHf4In5", "space_group": "P4/mmm", "property": "orbital make-up of the electronic states", "method": {"name": "r²SCAN, with Löwdin's projections of the states", "program": "our DFT code", "known_error": "In our tests on 61 crystals, our DFT code and VASP agreed within 0.05 eV on a centre and 1 point on a share nine times in ten, but another choice of orbitals often changes a share by 10 to 60% of itself, and typically moves a centre by 0.1 eV, or by 0.3 for an early metal's d and 0.7 for a metal's p."}, "notes": ["Our DFT code projects the states on free atoms' orbitals, made orthogonal by Löwdin's method, and our own script averages over energy, so counts and shares are approximate.", "A shell's centre is the mean energy of the middle 80% of its filled states, over all its element's atoms, and its marks are the means around their 10% and 90% points. Its count includes its share of the bonds, so a formally empty shell has one too.", "Energies are from the Fermi level, and states are counted down to −17 eV. A shell may have gaps between its marks, so its centre is a mean and needn't be a level. Weight in a distant band can pull a mark far out, and the centre too.", "Densities of states are of both spins, and are converged to about 5%, except beside narrow peaks and in dips. Those at the Fermi level are averaged over about 0.1 eV, so beside a steep edge they take in its tail.", "The rest of the states lies in shells that aren't named, such as most elements' outer s, or in no orbital, as between the atoms. Most metals' empty p shells aren't projected on, so their neighbours' counts and shares take in part of that weight.", "The d shell of Sc is wide enough to take in part of the neighbours' states, so its weight in the filled states and at the Fermi level can be too high.", "These states are calculated without spin–orbit coupling, which would split Hf 5d and In 5p.", "The remaining notes are on the crystal's structure and ground state.", "r²SCAN can give a metal moments that are too large, or that the real one lacks, and can choose the wrong order."], "caution": "The crystal's structure or ground state is in some doubt; see the notes after the results.", "values": {"filled_shells": {"Sc 3d": {"electrons_per_atom": 1.9, "centre_eV": -1.4, "lower_mark_eV": -4.4, "upper_mark_eV": -0.2}, "Hf 5d": {"electrons_per_atom": 3.1, "centre_eV": -1.79, "lower_mark_eV": -5.3, "upper_mark_eV": -0.3}, "In 5s": {"electrons_per_atom": 1.0, "centre_eV": -6.28, "lower_mark_eV": -8.7, "upper_mark_eV": -2.9}, "In 5p": {"electrons_per_atom": 2.3, "centre_eV": -3.06, "lower_mark_eV": -7.0, "upper_mark_eV": -0.9}}, "states_at_the_fermi_level_per_eV_per_atom": 0.54, "mean_states_per_eV_per_atom_in_ranges_from_the_fermi_level": {"−1.5 to 0 eV": 0.67, "−0.3 to 0 eV": 0.62, "0 to 0.3 eV": 0.51, "0 to 1.5 eV": 0.52}, "shares_at_the_fermi_level_percent": {"Hf 5d": 62, "In 5p": 17, "Sc 3d": 14, "In 5s": 2, "the rest": 6}, "states_at_the_fermi_level_per_eV_per_atom_of_its_element": {"Sc 3d": 0.75, "Hf 5d": 0.83, "In 5s": 0.019, "In 5p": 0.18}}, "structure": {"cell": {"a": 3.112, "c": 22.193}, "sites": [["Sc", "1a", 0, 0, 0], ["Hf", "2g", 0, 0, 0.2013], ["Hf", "2g", 0, 0, 0.4001], ["In", "1d", 0.5, 0.5, 0.5], ["In", "2h", 0.5, 0.5, 0.101], ["In", "2h", 0.5, 0.5, 0.3007]], "relaxed_in": "r²SCAN", "starting_structure": "a calculated one from the Alexandria database"}, "ground_state": {"method": "r²SCAN", "program": "our DFT code", "energy_above_hull_meV_per_atom": 0, "magnetic_order": "ferromagnetic", "kind_of_order_is_decided_in_this_method": false}, "notes_on_the_results": {"notes": ["Within 1.5 eV of the Fermi level the density of states, per eV and atom and averaged over about 0.1 eV, is highest (0.93) at −0.70 eV. It stays above half of that from −2.93 to +0.47 eV, which reaches beyond those 1.5 eV. Within 1.5 eV of the Fermi level it is lowest (0.40) at +0.65 eV.", "The remaining notes are on the crystal's structure and ground state.", "The magnetic order is undecided, since the lowest states are too close to rank with confidence."]}, "run_times": {"this_property": ["Our DFT code, r²SCAN single point with density of states (10 atoms, 363 k-points, 1,323-point k-mesh for the density of states, spin-polarised): 30 s on 16 vCPUs (AMD EPYC)."]}}